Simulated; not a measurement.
{"material": "amorphous SiO₂/largely crystalline HfO₂ with an oxide layer of 75% La and 25% B", "family": "dipole layers between amorphous silica and largely crystalline hafnia", "design": {"dopant": "B", "codopant": "La", "share": 75}, "added_cations_1e14_per_cm2": {"B": 1.81, "La": 5.44}, "method": "Learned potentials made this structure. NEP89 quenched the two films, and PET-MAD relaxed them, and then, with every mass set to 25 u, melted the middle of the stack at 5000 K, held it at 3200 K for 4.5 ps, cooled it to 1400 K in 9 ps and then to 100 K, and relaxed it. r²SCAN at 500 eV (PAW, Γ point, dipole correction) then relaxed it for up to 12 steps, towards 0.12 eV/Å. Atoms tagged 0 stayed where the potentials put them, and those tagged 2 moved as one body. The undoped stacks' and crystalline oxides' values were calculated beforehand in the DFT code, with the same PAW files. A threshold shift is the vacuum step of a blank, which is the same stack with a layer of HfO₂, less this stack's.", "check_against_measurements": "This method missed its check: for six elements, differences between mean shifts were 0.32 V off, where 0.25 was allowed and predicting no change gives 0.44. That supports a large change's direction, and not its size. The other quantities are unchecked.", "limits": "There is no silicon channel, gate metal or fixed charge, and the layer was put at the interface by hand. The potentials have no explicit long-range electrostatics. PET-MAD's energies favour large dipoles more than r²SCAN's do, so it probably exaggerates differences between layers. The slab's free faces can set its gap. The melt's height is fixed by an assumed volume for each oxide, which the added thickness mostly repeats.", "note": "This is one small glass. Its step scatters from glass to glass by 0.6 to 1.2 V, depending on the layer, so only the mean of many is a prediction. A state's shares are as the DFT code divides it among the atoms, and another division would give other shares.", "zero_of_the_shifts": "The blank only adds HfO₂ to HfO₂, which should shift nothing, yet its vacuum step lies 0.26 ± 0.05 V from that of the stack with no layer, for an unknown cause. So the zero of these shifts is unsure by about that much, and those from the blank were mostly more negative than the measured ones.", "threshold_shift_of_all_cells_V": {"mean": -0.609, "standard_error": 0.068, "cells": 127, "mean_from_the_stack_with_no_layer": -0.345}, "r2SCAN": {"vacuum_step_hafnia_less_silica_eV": -2.825, "slab_gap_eV": 3.255, "highest_filled_state_shares": {"Si": 0.03, "O": 0.95, "Hf": 0.0, "La": 0.01, "B": 0.0}, "lowest_empty_state_shares": {"Si": 0.0, "O": 0.39, "Hf": 0.6, "La": 0.0, "B": 0.0}, "threshold_shift_V": 1.132, "largest_force_left_eV_per_angstrom": 0.115, "dopants": {"B": {"effective_coordination_number": 2.95, "oxygen_bond_angstrom": 1.37, "share_of_its_oxygens_on_Si": 0.5, "share_of_its_oxygens_on_Hf": 0.0}, "La": {"effective_coordination_number": 5.58, "oxygen_bond_angstrom": 2.454, "share_of_its_oxygens_on_Si": 0.56, "share_of_its_oxygens_on_Hf": 0.4}}, "Si_O_Si_bridges": 40, "oxygens_on_one_Si": 16, "O_O_bonds": 0}, "structure_from_the_learned_potentials": {"cell_angstrom": [10.5, 10.5, 29.0], "elements": "Si O O O O O Si O O O O O Si Si O Si O O O Si O O O Si O Si Si Si O O Si Si O Si Si Si O O O Si Si O Si O O Si O O O O O Si O Si O O O O Si O Si O Si O O O O O O O O O O O O O O O Hf Hf O O O O O Hf Hf Hf Hf O O O O O O O Hf O Hf Hf O Hf O Hf Hf O O O O O Hf O O O O O O Hf O O O Hf O O Hf Hf O Hf O O Hf O Hf Hf O Hf O O O O O O Hf Hf O O O O O La La O O O O B O La O La La La O B", "tags": "11011111001111111000010010000111011000100000100000101010101000101110011111122212122121211121221121222221222111211212211212111112221221221112221111111111111111111111", "positions_angstrom": [[10.466, 2.211, 11.487], [9.882, 8.245, 16.024], [5.498, 1.942, 7.608], [5.718, 7.54, 11.632], [0.569, 1.105, 14.512], [3.648, 7.617, 9.946], [2.503, 6.692, 9.271], [10.288, 5.689, 16.059], [8.62, 5.064, 6.508], [3.021, 6.167, 7.814], [1.804, 7.57, 14.629], [7.852, 4.895, 11.545], [4.996, 8.369, 10.427], [6.014, 2.104, 13.374], [9.362, 4.493, 13.841], [8.319, 3.913, 12.767], [7.211, 9.405, 12.721], [2.45, 4.68, 5.605], [6.457, 4.384, 7.837], [3.416, 8.642, 6.069], [3.221, 0.674, 7.248], [8.258, 5.888, 9.06], [1.993, 8.897, 6.865], [6.089, 3.212, 6.786], [6.939, 0.855, 13.933], [8.752, 9.887, 7.13], [2.376, 6.126, 6.299], [6.188, 8.374, 7.62], [5.011, 3.895, 5.782], [3.866, 1.571, 9.75], [1.139, 5.046, 11.421], [2.96, 7.1, 15.59], [9.232, 0.253, 5.83], [8.654, 5.958, 10.619], [10.244, 7.008, 16.938], [0.744, 7.982, 7.392], [3.233, 3.182, 7.6], [9.786, 8.64, 7.302], [1.146, 7.562, 8.926], [7.53, 5.58, 7.624], [8.826, 3.444, 6.409], [0.48, 1.343, 7.448], [0.002, 1.269, 5.888], [3.533, 9.895, 5.039], [2.193, 5.441, 10.239], [3.462, 3.5, 6.001], [7.404, 2.807, 5.938], [4.726, 8.61, 7.002], [8.807, 0.345, 8.449], [3.287, 2.171, 5.094], [7.474, 7.068, 13.768], [3.953, 1.818, 8.15], [3.201, 0.825, 12.428], [2.821, 0.724, 5.642], [1.447, 5.688, 12.829], [9.991, 2.781, 5.481], [6.911, 3.45, 13.471], [9.069, 2.975, 7.951], [7.15, 7.803, 12.369], [6.768, 6.92, 7.202], [9.789, 1.638, 8.508], [0.836, 6.633, 6.461], [4.258, 0.901, 11.224], [7.237, 9.408, 6.956], [4.702, 9.878, 10.874], [10.378, 1.892, 9.929], [1.015, 3.432, 11.608], [3.229, 7.18, 5.388], [1.272, 0.677, 5.127], [8.354, 7.424, 11.309], [4.771, 2.306, 14.408], [6.08, 8.456, 9.216], [8.959, 5.461, 20.318], [3.824, 3.813, 18.185], [9.021, 1.971, 20.179], [10.083, 5.42, 23.912], [2.026, 5.426, 23.951], [7.594, 3.678, 22.143], [2.467, 1.907, 18.24], [0.878, 0.17, 23.532], [7.294, 9.347, 16.71], [10.12, 3.67, 21.955], [2.027, 8.919, 23.952], [9.094, 6.91, 18.151], [4.827, 5.432, 23.893], [0.009, 0.156, 19.77], [3.458, 8.924, 22.417], [10.398, 3.716, 19.807], [2.444, 5.421, 18.495], [3.663, 8.999, 20.221], [4.829, 1.931, 23.895], [3.809, 0.169, 18.211], [10.12, 7.172, 21.955], [4.869, 7.176, 21.935], [1.073, 1.928, 19.901], [6.201, 5.448, 19.994], [8.711, 5.428, 22.439], [0.415, 0.821, 12.139], [8.71, 1.928, 22.439], [0.878, 7.172, 23.534], [7.596, 7.18, 22.144], [6.119, 0.18, 23.527], [4.828, 8.929, 23.891], [2.55, 8.964, 18.374], [0.879, 3.671, 23.534], [2.34, 0.172, 22.134], [4.868, 3.675, 21.939], [6.651, 0.571, 18.852], [1.017, 8.861, 19.891], [3.674, 5.34, 20.288], [6.12, 3.679, 23.526], [9.07, 3.882, 18.273], [3.648, 7.122, 18.532], [7.268, 5.429, 23.956], [3.969, 1.96, 20.179], [2.342, 3.675, 22.137], [10.083, 8.928, 23.911], [7.588, 9.161, 18.673], [6.575, 3.302, 18.699], [2.029, 1.921, 23.951], [6.517, 5.23, 16.711], [6.12, 7.179, 23.524], [6.163, 8.967, 20.139], [1.316, 0.16, 18.081], [5.137, 7.206, 19.847], [7.531, 5.334, 18.454], [4.364, 6.507, 14.976], [3.459, 1.924, 22.42], [7.27, 1.931, 23.961], [7.592, 0.181, 22.145], [4.991, 3.783, 19.853], [7.267, 8.931, 23.957], [3.458, 5.427, 22.419], [4.962, 0.117, 19.849], [2.339, 7.175, 22.132], [8.71, 8.93, 22.438], [8.968, 8.838, 20.252], [1.005, 5.491, 19.97], [2.64, 5.673, 16.461], [4.867, 0.178, 21.938], [10.087, 1.921, 23.908], [10.118, 0.168, 21.952], [10.292, 7.158, 19.888], [8.095, 1.986, 18.313], [1.045, 7.205, 17.969], [2.586, 2.184, 16.282], [5.344, 9.591, 14.278], [10.219, 5.678, 10.866], [5.54, 1.741, 11.855], [4.568, 4.214, 15.827], [0.081, 3.416, 15.682], [8.816, 2.031, 16.435], [10.252, 9.57, 13.607], [9.14, 0.081, 18.289], [3.233, 8.513, 16.458], [6.416, 10.071, 13.626], [9.007, 2.6, 12.08], [6.272, 7.526, 15.711], [1.224, 3.698, 18.128], [3.181, 0.426, 14.633], [9.048, 10.368, 15.531], [10.323, 7.002, 13.747], [6.592, 7.311, 18.352], [0.258, 0.306, 13.391]]}, "structure_after_r2SCAN": {"cell_angstrom": [10.5, 10.5, 29.0], "elements": "Si O O O O O Si O O O O O Si Si O Si O O O Si O O O Si O Si Si Si O O Si Si O Si Si Si O O O Si Si O Si O O Si O O O O O Si O Si O O O O Si O Si O Si O O O O O O O O O O O O O O O Hf Hf O O O O O Hf Hf Hf Hf O O O O O O O Hf O Hf Hf O Hf O Hf Hf O O O O O Hf O O O O O O Hf O O O Hf O O Hf Hf O Hf O O Hf O Hf Hf O Hf O O O O O O Hf Hf O O O O O La La O O O O B O La O La La La O B", "tags": "11011111001111111000010010000111011000100000100000101010101000101110011111122212122121211121221121222221222111211212211212111112221221221112221111111111111111111111", "positions_angstrom": [[10.492, 2.263, 11.455], [9.783, 8.511, 15.785], [5.498, 1.942, 7.608], [5.676, 7.552, 11.593], [0.549, 1.097, 14.345], [3.62, 7.66, 9.915], [2.492, 6.704, 9.263], [10.241, 5.967, 15.841], [8.62, 5.064, 6.508], [3.021, 6.167, 7.814], [1.778, 7.972, 14.283], [7.848, 4.869, 11.398], [4.965, 8.401, 10.394], [5.948, 2.192, 13.285], [9.261, 4.656, 13.725], [8.286, 3.957, 12.671], [7.138, 9.512, 12.537], [2.45, 4.68, 5.605], [6.457, 4.384, 7.837], [3.416, 8.642, 6.069], [3.221, 0.674, 7.248], [8.331, 5.914, 9.015], [1.993, 8.897, 6.865], [6.089, 3.212, 6.786], [6.881, 0.935, 13.806], [8.752, 9.887, 7.13], [2.376, 6.126, 6.299], [6.188, 8.374, 7.62], [5.011, 3.895, 5.782], [3.815, 1.589, 9.736], [1.154, 5.095, 11.481], [2.86, 7.403, 15.286], [9.232, 0.253, 5.83], [8.672, 5.993, 10.575], [10.146, 7.289, 16.706], [0.744, 7.982, 7.392], [3.233, 3.182, 7.6], [9.786, 8.64, 7.302], [1.126, 7.554, 8.93], [7.53, 5.58, 7.624], [8.826, 3.444, 6.409], [0.48, 1.343, 7.448], [0.002, 1.269, 5.888], [3.533, 9.895, 5.039], [2.197, 5.493, 10.293], [3.462, 3.5, 6.001], [7.404, 2.807, 5.938], [4.726, 8.61, 7.002], [8.807, 0.345, 8.449], [3.287, 2.171, 5.094], [7.457, 7.244, 13.701], [3.953, 1.818, 8.15], [3.16, 0.866, 12.376], [2.821, 0.724, 5.642], [1.431, 5.675, 12.928], [9.991, 2.781, 5.481], [6.865, 3.518, 13.351], [9.069, 2.975, 7.951], [7.114, 7.893, 12.27], [6.768, 6.92, 7.202], [9.789, 1.638, 8.508], [0.836, 6.633, 6.461], [4.218, 0.923, 11.182], [7.237, 9.408, 6.956], [4.678, 9.907, 10.846], [10.359, 2.026, 9.9], [1.03, 3.48, 11.628], [3.229, 7.18, 5.388], [1.272, 0.677, 5.127], [8.326, 7.454, 11.25], [4.736, 2.431, 14.335], [6.078, 8.473, 9.214], [8.85, 5.772, 20.078], [3.731, 4.135, 17.913], [8.919, 2.283, 19.933], [9.983, 5.741, 23.65], [1.926, 5.746, 23.69], [7.494, 3.998, 21.882], [2.363, 2.221, 18.005], [0.778, 0.491, 23.27], [7.17, 9.646, 16.494], [10.021, 3.99, 21.693], [1.927, 9.24, 23.69], [9.002, 7.167, 17.907], [4.728, 5.752, 23.631], [-0.087, 0.465, 19.518], [3.359, 9.245, 22.155], [10.293, 4.041, 19.55], [2.337, 5.737, 18.226], [3.55, 9.326, 19.964], [4.729, 2.252, 23.633], [3.714, 0.469, 17.92], [10.02, 7.492, 21.694], [4.769, 7.497, 21.673], [0.963, 2.24, 19.658], [6.08, 5.756, 19.759], [8.611, 5.748, 22.178], [0.483, 0.838, 11.981], [8.611, 2.248, 22.177], [0.779, 7.493, 23.272], [7.496, 7.5, 21.882], [6.019, 0.5, 23.265], [4.728, 9.25, 23.629], [2.446, 9.263, 18.129], [0.78, 3.992, 23.272], [2.24, 0.492, 21.872], [4.768, 3.996, 21.677], [6.541, 0.899, 18.602], [0.918, 9.168, 19.659], [3.558, 5.653, 20.033], [6.021, 3.999, 23.265], [8.976, 4.183, 18.028], [3.558, 7.433, 18.283], [7.168, 5.75, 23.694], [3.85, 2.275, 19.917], [2.243, 3.996, 21.875], [9.984, 9.249, 23.649], [7.475, 9.494, 18.435], [6.493, 3.601, 18.506], [1.93, 2.242, 23.689], [6.364, 5.49, 16.52], [6.021, 7.5, 23.262], [6.038, 9.297, 19.884], [1.223, 0.464, 17.853], [5.041, 7.518, 19.591], [7.418, 5.617, 18.224], [4.261, 6.768, 14.711], [3.36, 2.245, 22.158], [7.171, 2.252, 23.7], [7.492, 0.502, 21.883], [4.878, 4.102, 19.584], [7.168, 9.251, 23.695], [3.359, 5.747, 22.157], [4.846, 0.442, 19.571], [2.24, 7.495, 21.87], [8.61, 9.251, 22.176], [8.861, 9.145, 20.005], [0.898, 5.82, 19.709], [2.505, 6.018, 16.198], [4.767, 0.498, 21.676], [9.988, 2.242, 23.646], [10.019, 0.489, 21.69], [10.189, 7.474, 19.626], [8.002, 2.294, 18.055], [0.944, 7.539, 17.73], [2.43, 2.505, 16.061], [5.26, 9.704, 14.079], [10.231, 5.779, 10.964], [5.48, 1.805, 11.782], [4.422, 4.472, 15.528], [0.051, 3.695, 15.45], [8.76, 2.317, 16.199], [10.032, 9.681, 13.362], [9.039, 0.388, 18.053], [3.146, 8.791, 16.206], [6.34, 10.169, 13.44], [9.05, 2.606, 12.141], [6.152, 7.782, 15.555], [1.136, 4.01, 17.907], [3.08, 0.539, 14.562], [8.93, 10.625, 15.284], [10.25, 7.204, 13.537], [6.519, 7.611, 18.14], [0.213, 0.334, 13.214]]}, "run_times": ["melt and quench of 2 cells with the learned potential PET-MAD, 64 runs (164 atoms): 2,073 to 5,187 s each on 4 vCPUs (AMD EPYC, Intel Xeon).", "r²SCAN relaxation, 127 runs (164 atoms): 141 to 1,256 s each on 16 vCPUs (AMD EPYC, Intel Xeon).", "HSE06 single point, 4 runs (164 atoms): 614 to 1,033 s each on 16 vCPUs (Intel Xeon)."]}